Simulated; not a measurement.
{"formula": "PbTe", "space_group": "Fm-3m", "property": "an insulator's quasiparticle gap, as photoemission measures it", "method": {"name": "G₀W₀, starting from the crystal as relaxed in r²SCAN+rVV10", "program": "dft", "settings": {"start": "r²SCAN"}, "as_run": ["G₀W₀ from r²SCAN, by the DFT code, on the structure that r²SCAN+rVV10 relaxed in the DFT code, with the screening's full dependence on frequency and without spin–orbit coupling or phonons."], "by_quantity": ["band gap, least direct gap: G₀W₀ from r²SCAN"], "in_general": "One step of many-body perturbation theory corrects a starting functional's band edges for screened exchange and correlation. Excitons, phonons and spin–orbit coupling, which usually lower absorption edges, are left out. Started from r²SCAN it averaged 0.1 eV above 24 simple solids' measured gaps, and started from HSE06 0.3, scattering by 0.2. From r²SCAN, shallow filled d levels left gaps too narrow, by 1.4 eV in CuCl and 0.5 in ZnO, probably partly because our basis is incomplete. The DFT code calculates the quasiparticle levels. Our own scripts extrapolate them in plane waves and k-points, interpolate the corrections onto the crystal's denser bands, and for heavy atoms may estimate spin–orbit coupling from its effect in r²SCAN."}, "notes": ["G₀W₀ from r²SCAN, by the DFT code, on the structure that r²SCAN+rVV10 relaxed in the DFT code, with the screening's full dependence on frequency and without spin–orbit coupling or phonons."], "values": {"band_gap_by_G₀W₀_from_r²SCAN_in_eV": 1.24, "least_direct_gap_by_G₀W₀_from_r²SCAN_in_eV": 1.24, "excess_of_the_least_direct_gap_over_the_band_gap_by_G₀W₀_from_r²SCAN_in_eV": 0}, "structure": {"cell": {"a": 6.492}, "sites": [["Pb", "4a", 0, 0, 0], ["Te", "4b", 0.5, 0.5, 0.5]], "relaxed_in": "r²SCAN+rVV10", "starting_structure": "a measured one from the Crystallography Open Database"}, "notes_on_the_results": {"notes": ["Band gap by G₀W₀: 1.24 eV, direct, at L.", "In r²SCAN without rVV10, G₀W₀'s two edge states lie 1.05 eV apart. With bare exact exchange in place of r²SCAN's exchange and correlation they would lie 4.8 eV apart, so screening takes back 3.5 eV. The quasiparticles' weights Z are 0.77 at the top and 0.79 at the bottom.", "Convergence: 216 k-points, with the screening and the empty bands cut off at 100 eV, give an unconverged 1.11 eV. Extrapolating the mesh, from 64 and 216 points, changes that by +0.02 eV. Extrapolating the basis, by runs with harder PAW files and cutoffs of up to 600 eV on a coarser mesh, changes it by +0.12 eV. The numerical error is about ±0.06 eV, mostly from the basis.", "Spin–orbit coupling narrows r²SCAN's gap by 0.95 eV, and with its effect on each edge G₀W₀ would give about 0.30 eV."], "on_the_method": {"caveats": ["The numerical error is about ±0.06 eV, mostly from the basis."], "uncertainty_of_the_calculation": {"band gap": "0.06 eV"}}}, "run_times": {"this_calculation": ["G₀W₀@r²SCAN quasiparticle energies with their ground state, 5 runs (2 atoms): from 3 s (2×2×2 k-mesh, 170 bands, 100 eV screening cutoff) to 2.3 min (2×2×2 k-mesh, 1,261 bands, 400 eV screening cutoff) on 4 vCPUs (Intel Xeon), summing to 3.9 min.", "G₀W₀@r²SCAN quasiparticle energies with their ground state (2 atoms, 2×2×2 k-mesh, 2,301 bands, 600 eV screening cutoff): 10 min on 16 vCPUs (Intel Xeon).", "r²SCAN+rVV10 single point with band energies (2 atoms, 5×5×5 k-mesh, bands at 17 k-points): 2 s on 4 vCPUs (Intel Xeon).", "r²SCAN single point, 2 runs (2 atoms): 1 s (5×5×5 k-mesh) and 2 s (8×8×8 k-mesh) on 4 vCPUs (Intel Xeon).", "r²SCAN single point with band energies, 3 runs (2 atoms, 5×5×5 k-mesh): from 1 s (bands at 13 k-points) to 8 s (bands at 7 k-points) on 4 vCPUs (Intel Xeon), summing to 11 s.", "r²SCAN+SOC single point with band energies, 2 runs (2 atoms, 5×5×5 k-mesh): 21 s (bands at 7 k-points) and 38 s (with a search for the band edges over many further k-points) on 4 vCPUs (Intel Xeon).", "Together these used 3.1 vCPU-hours."]}}